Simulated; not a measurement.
{"formula": "MgZn2S3", "space_group": "Imm2", "property": "self-trapping of a carrier as a small polaron", "of": {"carrier": "hole"}, "method": {"name": "r²SCAN supercell at one k-point, searched from several distortions in PBEsol, with the carrier's self-interaction avoided by taking its energy from an orbital of the distorted, neutral cell and its forces from a run with a twentieth of it, and corrected for the cell's size", "program": "VASP 6.6.1, with our DFT code for the permittivities, and pydefect 0.10.1 for the correction", "known_error": "In 34 cases in oxides and halides, of which only three were free holes, it agreed with measurement on whether a carrier traps itself."}, "notes": ["A starting distortion around a single atom was calculated for S and Zn, and for no other element. The valence-band top is mixed with Zn's 3d levels, which r²SCAN puts too high. That favours a free hole, so a hole that would trap itself may have been missed.", "The remaining notes are on the crystal's structure and ground state.", "The gap in r²SCAN is typically 20 to 30% too narrow, by our tests."], "caution": "Some of these results are doubtful; see the notes after them.", "structure": {"cell": {"a": 3.869, "b": 11.63, "c": 5.489}, "sites": [["Mg", "2a", 0, 0, 0], ["Zn", "4d", 0, 0.3315, 0.001], ["S", "2b", 0, 0.5, 0.2335], ["S", "4d", 0, 0.1716, 0.2585]], "relaxed_in": "r²SCAN", "starting_structure": "a calculated one from the Alexandria database"}, "values": {"trapping_energy_eV": 0.0}, "ground_state": {"method": "r²SCAN", "program": "our DFT code", "energy_above_hull_meV_per_atom": 21, "magnetic_order": "none"}, "notes_on_the_results": {"notes": ["The supercell has 48 atoms, and its images lie 9.5 Å apart. In that cell, at one mean-value k-point, away from Γ, VASP relaxed five starting distortions with PBEsol, and then with r²SCAN the two lowest that stayed localised and the likeliest that didn't. In r²SCAN, at that k-point, the undistorted cell's highest filled orbital is 78% on S and 21% on Zn, counting only what lies within spheres about the atoms.", "No self-trapped hole was found. Held on a single S (one with 1 Mg and 3 Zn neighbours), it costs 0.31 eV more than a free hole at the valence-band top, and is on the verge of spreading out. So the trapping energy is given as 0. A large polaron, wider than the cell, isn't ruled out.", "Another form of this crystal is 4 meV per atom lower, so this one may be unstable to a distortion that this supercell can't hold."]}, "run_times": {"this_property": ["Our DFT code, r²SCAN single point (6 atoms, 72 k-points): 8 s on 4 vCPUs (AMD EPYC).", "Our DFT code, r²SCAN DFPT Γ-point phonons, permittivity and Born charges with their ground state (6 atoms, 72 k-points, further k-points of its own for the field's response): 30 s on 4 vCPUs (AMD EPYC).", "pydefect, finite-size charge corrections, 6 runs: 2 to 4 s each on 4 vCPUs, summing to 15 s."]}}